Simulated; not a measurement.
{"formula": "Tl3DyTm2Se6", "space_group": "C2/m", "property": "refractive index and optical absorption", "method": {"name": "r²SCAN+rVV10 by independent particles, moved to HSE06's gap, without excitons, local fields, phonons or spin–orbit coupling", "program": "our DFT code", "known_error": "We have no test with 4f electrons held in the core, and in our tests on 54 other crystals with direct gaps over 1.2 eV, it missed the refractive index measured below the gap by 3% on average."}, "notes": ["If p, d or f levels of Tl form a band edge, spin–orbit coupling mixes them, which can brighten a weak or forbidden transition, though not one that parity forbids. The 4f electrons of Dy and Tm are held in the core, so every transition from or to them is missing, and the real crystal can absorb light below these onsets.", "The onsets share the error of HSE06's gap. In our tests on six semiconductors with 4f electrons in the core, HSE06's gap was narrower than the measured one, mostly an edge of absorption, by 0.35 eV on average and by up to 0.6.", "Coordinates of k are in the reciprocal axes of the conventional cell.", "The remaining notes are on the crystal's structure and ground state.", "Dy and Tm are calculated as trivalent, with their 4f electrons held in the core, so those moments and levels are left out. Their PAW files are pslibrary's, regenerated with an added f projector that was set by agreement with VASP.", "Tm's empty 4f level may really lie below the conduction band, and narrow the gap.", "The gap in r²SCAN+rVV10 is typically 20 to 30% too narrow, by our tests.", "With spin–orbit coupling a gap in r²SCAN+rVV10 is usually too narrow, so it needn't be nearer the real one than the gap without.", "The ground state's values with spin–orbit coupling are our DFT code's without it, plus the changes that VASP finds in r²SCAN, since our DFT code can't add it with our PAW files that hold 4f electrons in the core."], "caution": "Some of these results are doubtful; see the notes after them.", "structure": {"cell": {"a": 7.087, "b": 12.276, "c": 8.054, "beta": 107.06}, "sites": [["Tl", "2a", 0, 0, 0], ["Tl", "4g", 0, 0.3344, 0], ["Dy", "2d", 0, 0.5, 0.5], ["Tm", "4h", 0, 0.1668, 0.5], ["Se", "4i", 0.231, 0, 0.703], ["Se", "8j", 0.2365, 0.3316, 0.704]], "relaxed_in": "r²SCAN+rVV10", "starting_structure": "a calculated one from the Alexandria database"}, "values": {"refractive_index_at_long_wavelengths": 2.74, "electronic_permittivity": 7.49, "refractive_index_at_589_nm": 2.98, "refractive_index_at_589_nm_by_polarisation": {"along a": 2.93, "along b": 2.93, "perpendicular to the ab plane": 3.08}, "birefringence_at_long_wavelengths": 0.111, "birefringence_at_589_nm": 0.143, "abbe_number": null, "onset_of_direct_absorption_at_1_per_μm_eV": 2.96, "onset_above_band_gap_eV": 1.34, "onset_of_direct_absorption_at_10_per_μm_eV": 3.41, "direct_absorption_at_589_nm_per_μm": 0, "efficiency_of_an_ideal_solar_cell_0.5_μm_thick_by_direct_absorption_percent": 3.0}, "ground_state": {"method": "r²SCAN+rVV10", "program": "our DFT code", "energy_above_hull_meV_per_atom": 0, "magnetic_order_without_4f_moments": "none"}, "notes_on_the_results": {"notes": ["Every transition is moved up by 0.28 eV, which makes the least direct gap 2.12 eV, as in HSE06. The band gap in HSE06 is 1.62 eV, and without phonons nothing is absorbed between the two.", "The transition across r²SCAN+rVV10's least direct gap, at the zone-boundary point k = (0, 0, 0.5), is weak: its Kane energy 2|p|²/m is 0.02 eV, as a mean over polarisations. The first transition at that point whose mean Kane energy is 1 eV or more lies 0.53 eV higher.", "Direct absorption that is under 1 per μm, but can still matter in a thick piece, begins at the least direct gap of 2.12 eV.", "The polarisations' onsets lie close together: their spread, from where one reaches 1 per μm to where all do, is 0.06 eV.", "Up to 9 eV, the mean ε₂, smoothed by 0.1 eV, has a peak of 16 at 4.5 eV.", "The mean index rises by 0.2279 from 656 to 486 nm, for an Abbe number of 8.7, which doesn't count, since the crystal absorbs at or near those wavelengths.", "Sunlight (AM1.5G) offers 24.7 mA/cm² above the band gap of 1.62 eV, of which a film 500 nm thick on a mirror, with no reflection at its front, absorbs 2.6 by direct transitions. With only the radiative loss of a perfect absorber with that gap, a film's efficiency would be 3.0%. With so indirect a gap a real film also absorbs with a phonon's help, as silicon does, and could be far more efficient.", "Spin–orbit coupling, which is left out, narrows the least direct gap by an estimated 0.24 eV, and may move the onsets by as much. The absorption at 589 nm could then be much stronger.", "The remaining notes are on the crystal's structure and ground state.", "The ground state's band edges weren't searched for again with spin–orbit coupling, so its gap with that may be too wide."]}, "run_times": {"this_property": ["Our DFT code, HSE06 single point with band energies (12 atoms, 48 k-points, bands at 5 k-points): 2.6 min on 16 vCPUs (AMD EPYC).", "Our DFT code, r²SCAN+rVV10 single point with independent-particle optics (12 atoms, 48 k-points, 159 bands, k·p interpolation between the k-points): 3.2 min on 4 vCPUs (Intel Xeon).", "Our DFT code, r²SCAN+rVV10 single point with independent-particle optics (12 atoms, 48 k-points, 1 k-point for the optics, 38 empty bands): 49 s on 4 vCPUs (Intel Xeon).", "Together these used 58 vCPU-minutes."]}}